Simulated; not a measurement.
{"what": "The least recoil energy that knocks GaCl off a surface, as in sputtering and in the ion step of plasma atomic layer etching", "surface": "a rearranged form of amorphous InGaZnO₄ with OH, then modified (added HCl: 2 in the cell, or 1.7 per nm²)", "kick": "It's given to the group GaCl, led by its Ga, along the outward normal. All its atoms get the same velocity, whereas a real collision usually hits one. Of a recoil of the Ga alone, only 66% would be the motion of the group as a whole, so its threshold could be quite different.", "series": "Other records change the material, its ending, the modifier, its coverage, the kicked atoms or the angle.", "method": "Born–Oppenheimer molecular dynamics in plane-wave PAW DFT, with r²SCAN in VASP, a cutoff of 400 eV and no dipole correction. It has Γ alone, Gaussian smearing of 0.08 eV, whose free energy it follows, and the PAW files Cl, Ga_d, H, In_d, O and Zn.", "search": "The kicked atoms are given one common velocity, and the rest start still, at 0 K. Velocity Verlet moves them on VASP's forces, with no thermostat and a time step that keeps each move under about 0.1 Å. As bonds stretch, the electrons are solved again from spin-polarised starts, and a lower state is taken. A trial near the threshold then goes back to about where that state became the lower. The energy that it still gains is added to the outward motion of the kicked atoms and their ligands. A trial ends once the leading atom has turned back, or has come clear, with whatever it carries, by 2.5 Å more than the covalent radii's sum and at least 4 Å, or by 0.8 Å less once it's over the whole slab and pulled by under 0.2 eV/Å. One that does neither in 1.6 ps or 700 steps, or that nears the slab's next image, counts as not leaving. One that is clear counts as leaving if it has energy to spare. That is its kinetic energy along the normal, less the binding that remains and the numerical drift of the total energy, of which a hot molecule, or one with atoms that weren't kicked, is charged only its rise's share. The binding comes from the slab and the fragment calculated apart, each neutral and as it stands. Kicks are tried until one that takes it off and one that doesn't lie within 6%. That assumes that a stronger kick never does less, which can fail where the atom runs into others or can take them with it. Where that seemed likely, a weaker kick was tried too.", "limits": "This is one site and one direction, and counts only the first flight. What leaves is taken to be neutral, and the electrons stay in their lowest state that was found. Their total spin is free to change, which a real flight may be too quick for, and would then cost more. There are no vibrations, which would spread the threshold, and no spin–orbit coupling, which would lower it for a heavy open-shell atom. It isn't the ion energy at which sputtering begins, since an ion passes on only part of its energy, and that has to be turned outwards.", "check_against_measurements": "Three thresholds in r²SCAN were checked against electron-beam damage. A threshold's largest part is the energy to free an atom, which was checked by 24 elements' cohesive energies, without zero-point or spin–orbit terms. In r²SCAN those are a mean of 0.36 eV (6%) off, and the differences between elements 0.51 eV (25%), of which 94% have the right sign. The three thresholds meet the marks that were set beforehand, and those differences miss theirs, of 20%. Neither check has a surface of this sort, so it's unchecked.", "slab": "Ga₁₂In₁₂Zn₁₂Cl₂H₁₆O₅₅, over 116 Å². The slab was cut from a glass that the learned potential PET-MAD-S 1.6 quenched from the melt, and that r²SCAN+rVV10 relaxed to zero stress. Its lower part is held, and carries three split water molecules. That potential placed the water, and annealed the slab, and r²SCAN+rVV10 then chose among several forms. This is one patch of 1.2 nm² of one glass, whose sites differ from each other and from other patches'. All that, and any count in its name, describes the surface as it was first made. A further search with nothing added, on learned potentials and then in DFT, found a rearranged form, which is the start here. Its energy against the first, in eV a cell, is -0.44 in r²SCAN+rVV10, -0.20 in RPBE and -0.43 in rev-vdW-DF2. Back bonds broken: 3 Ga–O, 2 In–O and 1 Zn–O. New ones: 2 In–O, 1 Ga–O and 1 Zn–O. A real surface needn't have this form. The modified layer is the lowest, in r²SCAN+rVV10 in our DFT code, of those that learned potentials proposed after 3,771 trial structures. A plasma leaves a layer that is less ordered, and often thicker. Its lattice is r²SCAN+rVV10's, from our DFT code. Its free atoms were relaxed in r²SCAN in VASP, to a largest force of 0.03 eV/Å.", "threshold_in_r²SCAN": {"eV": 8.81, "between_eV": [8.573, 9.045], "found": "as the middle of those two kicks, to within 2.7%", "the_Ga_leaves_just_above_it_as": "GaCl(OH)₂"}, "the_kicked_atoms": {"about": "In r²SCAN, before the kick. Bonds are judged by distance, up to 1.25 times the covalent radii's sum, but none is counted between a compound's cations, and only one for an H on a non-metal. Bader's charges scatter by about 0.1 e between like atoms.", "kicked_mass_Da": 105.2, "depth_of_the_Ga_under_the_highest_atom_Å": 1.71, "bonds_to_the_rest_Å": {"Ga–O": [1.83, 1.84, 1.92]}, "bonds_within_the_group_Å": {"Ga–Cl": [2.18]}, "Bader_charges_e": {"the_kicked_Ga": 1.85, "the_whole_group": 1.24, "mean_of_the_atoms_that_hold_it": {"O": -1.31}}, "the_slab's_gap_on_these_k_points_eV": 1.79}, "frozen_removal_energy": {"about": "The energy to take the kicked atoms far away with every atom frozen, theirs and the slab's, as single points on the r²SCAN structure. The slab and the free atoms are each neutral, and each the lowest that a few starting spins led to. The other methods start from r²SCAN's electronic states, and only rVV10 has long-range dispersion. Nothing relaxes, so it's more than a desorption energy.", "eV": {"r²SCAN": 8.54, "r²SCAN+rVV10": 8.85, "PBEsol": 8.28, "RPBE": 6.7, "HSE06": 8.64}, "the_methods": "agree that it costs energy", "spread_eV": 2.15, "spread_%_of_r²SCAN's": 25.2, "moments_in_r²SCAN_μB": {"free GaCl": 0, "the slab that is left": 2.0}}, "trials_in_r²SCAN": [{"kick_eV": 8.573, "outcome": "the Ga turned back", "after_fs": 300, "steps_calculated": 200, "highest_rise_of_the_group's_centre_Å": 3.41, "drift_of_the_total_energy_%_of_the_kick": 6.9}, {"kick_eV": 9.045, "outcome": "GaCl(OH)₂ leaves", "after_fs": 512, "steps_calculated": 342, "highest_rise_of_the_group's_centre_Å": 5.28, "binding_that_remains_eV": 0.07, "spare_eV": 0.01, "drift_of_the_total_energy_%_of_the_kick": 10.3}, {"kick_eV": 9.543, "outcome": "GaCl(OH)₂ leaves", "after_fs": 213, "steps_calculated": 142, "highest_rise_of_the_group's_centre_Å": 4.22, "binding_that_remains_eV": 0.27, "spare_eV": 0.77, "drift_of_the_total_energy_%_of_the_kick": 4.8}, {"kick_eV": 12.25, "outcome": "GaCl(OH)₂ leaves", "after_fs": 172, "steps_calculated": 115, "highest_rise_of_the_group's_centre_Å": 4.81, "kinetic_energy_along_the_normal_eV": 3.77, "binding_that_remains_eV": 0.1, "spare_eV": 3.47, "drift_of_the_total_energy_%_of_the_kick": 3.6}], "the_slowest_flight_that_left": {"about": "In r²SCAN, after the kick of 9.045 eV. The rise, the kinetic energy and the pull are along the normal, for the centre of mass of the kicked atoms with any ligands that hung on them, less any that have broken away. Their moment is that within the PAW spheres, which hold only part of it.", "columns": ["fs", "rise_Å", "kinetic_energy_eV", "the_cell's_potential_energy_eV", "pull_back_eV_per_Å", "moment_μB"], "rows": [[13.3, 0.53, 7.81, 1.11, 3.68, 0.0], [26.8, 1.0, 5.72, 2.68, 4.94, 0.0], [44.8, 1.51, 3.29, 4.17, 4.1, 0.0], [68.8, 2.02, 1.82, 5.31, 2.29, 0.0], [100.3, 2.51, 1.0, 5.85, 0.59, 0.0], [139.3, 3.02, 0.83, 6.44, 0.59, 0.0], [181.3, 3.5, 0.67, 6.44, -0.03, 0.0], [238.68, 4.0, 6.54, -0.51, 0.0], [339.18, 4.51, 6.41, -1.84, 0.0], [442.68, 5.0, 0.12, 6.64, 0.16, 0.0]], "hardest_pull_eV_per_Å": 5.02, "at_a_rise_of_Å": 1.1, "as_GaCl(OH)₂_comes_clear": {"angle_from_the_normal_deg": 60, "kinetic_energy_of_its_sideways_motion_eV": 0.71, "kinetic_energy_of_its_rotation_and_vibration_eV": 0.65, "kinetic_energy_of_the_slab_eV": 1.34, "largest_move_of_an_atom_of_the_slab_Å": 1.32}}, "tests_of_the_method": {"The frozen removal energy in r²SCAN on a shifted 2×2 mesh": {"eV": 8.56, "difference_eV": 0.02, "difference_%": 0.3}}, "structure": {"about": "In Å, with atoms counted from 0.", "cell": [[10.829, 0.0, 0.0], [0.318, 10.751, 0.0], [0.0, 0.0, 26.1]], "symbols": ["O", "O", "Zn", "Zn", "O", "In", "In", "O", "O", "O", "Zn", "O", "O", "In", "Ga", "Ga", "O", "O", "O", "O", "O", "Zn", "O", "In", "In", "O", "O", "O", "O", "In", "O", "In", "Zn", "O", "Ga", "Zn", "In", "O", "Zn", "O", "O", "H", "H", "O", "H", "H", "O", "H", "H", "In", "O", "O", "O", "O", "Ga", "O", "O", "Zn", "O", "O", "Ga", "O", "O", "O", "O", "Ga", "Ga", "In", "Zn", "O", "Zn", "In", "In", "Ga", "O", "O", "O", "O", "Ga", "O", "O", "Zn", "O", "Zn", "O", "O", "O", "O", "O", "Ga", "O", "Ga", "Ga", "O", "O", "O", "O", "H", "H", "H", "H", "H", "H", "H", "Cl", "H", "H", "H", "Cl"], "positions": [[8.868, 9.608, 3.05], [4.489, 2.702, 5.114], [3.717, 7.121, 3.902], [6.086, 3.032, 4.03], [6.423, 4.947, 3.963], [3.377, 4.463, 5.578], [2.622, 1.39, 5.402], [1.716, 3.176, 5.243], [3.888, 10.652, 4.162], [0.259, 7.92, 5.051], [0.766, 6.134, 4.088], [2.601, 5.678, 4.016], [10.501, 5.272, 5.447], [7.698, 0.346, 4.124], [4.83, 9.322, 5.173], [9.493, 8.29, 4.071], [5.386, 7.717, 4.442], [3.435, 8.628, 6.243], [8.09, 4.944, 6.619], [6.345, 10.305, 5.376], [8.415, 7.617, 5.45], [1.709, 9.127, 5.236], [9.246, 10.39, 5.787], [6.727, 6.307, 5.645], [10.23, 7.105, 6.838], [7.258, 2.042, 5.269], [2.184, 5.177, 7.183], [3.678, 0.929, 7.12], [9.913, 2.411, 6.734], [0.573, 3.853, 6.89], [4.987, 5.459, 6.582], [7.68, 9.351, 6.783], [4.381, 7.154, 7.381], [0.994, 0.127, 5.881], [10.218, 0.599, 6.681], [8.079, 2.971, 6.749], [5.629, 1.426, 6.6], [6.286, 7.765, 7.385], [2.419, 8.978, 7.968], [6.467, 2.804, 7.964], [10.09, 6.826, 2.95], [9.985, 6.903, 2.0], [9.552, 5.044, 5.396], [6.706, 1.677, 2.732], [6.159, 1.301, 2.038], [6.772, 5.285, 3.134], [2.513, 8.651, 3.381], [1.832, 8.44, 2.737], [3.297, 10.146, 3.561], [2.307, 5.442, 9.23], [0.57, 8.477, 7.838], [3.358, 7.398, 8.964], [10.441, 5.424, 8.213], [7.19, 5.722, 9.272], [10.313, 9.267, 9.128], [8.792, 8.282, 8.449], [6.666, 0.143, 8.027], [5.849, 4.64, 8.236], [2.469, 10.36, 9.221], [1.456, 2.34, 8.176], [2.815, 1.21, 8.722], [9.875, 0.289, 8.554], [4.328, 4.656, 9.61], [3.391, 1.855, 10.367], [8.866, 3.015, 9.349], [8.865, 4.891, 9.04], [7.141, 7.545, 9.038], [7.372, 1.478, 9.453], [4.271, 8.199, 10.506], [4.826, 6.333, 11.568], [9.46, 0.697, 12.123], [1.882, 2.533, 11.976], [10.715, 2.131, 9.473], [4.566, 3.2, 10.711], [7.166, 5.172, 12.658], [8.266, 8.128, 12.031], [0.402, 1.134, 11.248], [10.26, 6.518, 12.923], [7.191, 3.254, 12.51], [7.942, 0.136, 11.003], [1.125, 3.936, 10.478], [10.246, 8.437, 12.524], [8.879, 2.551, 12.633], [1.756, 10.135, 11.014], [3.709, 3.738, 12.34], [6.325, 2.737, 10.973], [6.169, 8.573, 10.193], [9.378, 5.311, 10.824], [11.041, 8.902, 10.767], [8.568, 6.34, 12.125], [0.428, 3.897, 12.991], [7.115, 9.485, 11.522], [0.252, 5.279, 11.631], [10.292, 10.125, 13.444], [5.783, 10.0, 12.645], [2.907, -1.607, 11.802], [1.562, 6.474, 10.956], [1.196, 7.382, 10.804], [5.947, 10.808, 13.148], [4.71, 5.705, 10.775], [9.651, 3.128, 12.841], [11.113, 10.372, 13.895], [6.3, 5.571, 12.389], [3.876, 9.648, 12.33], [6.025, 2.554, 14.218], [0.522, 4.224, 13.896], [4.163, 3.388, 13.131], [4.087, 6.098, 12.154], [2.277, 1.093, 13.877]], "held_atoms": [0, 1, 2, 3, 4, 5, 6, 7, 8, 9, 10, 11, 12, 13, 14, 15, 16, 17, 18, 19, 20, 21, 22, 23, 24, 25, 26, 27, 28, 29, 30, 31, 32, 33, 34, 35, 36, 37, 38, 39, 40, 41, 42, 43, 44, 45, 46, 47, 48], "kicked_atoms": [78, 104], "direction_of_the_kick": [0, 0, 1], "moves_of_over_0.2_Å_by_the_end_of_the_trial_at_9.045_eV": {"In 49": [0.32, -0.26, 0.04], "O 62": [0.13, -0.25, 0.1], "O 69": [-0.09, 0.24, 0.21], "Zn 70": [0.34, -0.47, -0.19], "Ga 73": [0.1, -0.13, 0.23], "O 74": [3.09, -0.98, 4.42], "O 75": [0.01, 0.35, 0.33], "O 77": [0.23, 0.17, -0.05], "Ga 78": [3.14, 1.97, 5.98], "O 79": [0.35, -0.11, -0.29], "Zn 81": [0.52, 0.09, 0.43], "O 82": [1.02, 2.6, 7.58], "O 84": [0.08, -0.08, 0.17], "O 85": [-0.09, -0.56, -0.05], "O 87": [0.05, 0.38, -0.14], "O 88": [-0.12, 0.11, 0.19], "Ga 89": [0.5, 0.71, -0.38], "Ga 91": [0.13, 0.18, -0.12], "O 93": [0.42, 0.12, 0.22], "O 94": [0.16, 0.59, -0.39], "O 96": [0.25, -0.17, 0.02], "H 97": [0.45, -0.14, 0.03], "H 98": [0.08, 0.74, -1.09], "H 99": [0.17, 0.09, 0.38], "H 100": [-0.06, 1.24, 7.83], "H 101": [0.43, 0.31, 0.04], "H 102": [3.69, -2.3, 4.61], "H 103": [0.22, 0.15, -0.14], "Cl 104": [4.25, 4.78, 3.9], "H 105": [-0.3, 0.05, 0.07], "H 106": [0.03, -0.03, 0.21], "H 107": [-0.28, 0.28, -0.15], "Cl 108": [0.11, 0.08, 0.2]}}, "run_times": ["r²SCAN relaxation in VASP (109 atoms): 1,545 s on 32 vCPUs (AMD EPYC).", "single point in VASP (r²SCAN), 7 runs (103 to 109 atoms): 134 to 1,926 s each on 32 vCPUs (AMD EPYC, Intel Xeon).", "single points of a free atom or molecule in VASP, in several spin states (r²SCAN), 4 runs (2 to 6 atoms): 54 to 160 s each on 16 vCPUs (AMD EPYC, Intel Xeon).", "a leg of a r²SCAN trajectory in VASP, 11 runs (109 atoms): 1,433 to 5,340 s each on 32 vCPUs (AMD EPYC, Intel Xeon).", "single points in VASP (r²SCAN, r²SCAN+rVV10, PBEsol, RPBE), 2 runs (107 to 109 atoms): 199 to 1,386 s each on 32 vCPUs (AMD EPYC).", "single points of a free atom or molecule in VASP, in several spin states (r²SCAN, r²SCAN+rVV10, PBEsol, RPBE) (2 atoms): 92 s on 16 vCPUs (AMD EPYC).", "r²SCAN single point in VASP, with Bader's charges by critic2 (109 atoms): 138 s on 32 vCPUs (AMD EPYC).", "single points in VASP (r²SCAN, HSE06), 2 runs (107 to 109 atoms): 657 to 3,395 s each on 32 vCPUs (AMD EPYC).", "single points of a free atom or molecule in VASP, in several spin states (r²SCAN, HSE06) (2 atoms): 104 s on 16 vCPUs (AMD EPYC)."]}